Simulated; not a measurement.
{"formula": "Ca2Rh4PtSb3", "space_group": "P-4m2", "property": "relaxed structure and formation energy", "method": {"name": "r²SCAN", "program": "dft", "known_error": "On compounds other than oxides and halides in our tests, it missed measured formation enthalpies by 0.06 eV per atom and volumes by 1.6% on average. Its competing phases and elements may have used any of our builds. Put on one zero, their energies agreed within 0.13 meV per atom in nine of ten, but about one magnetic run in fifty ended in another state."}, "notes": ["A learned potential took the relaxation's first steps, and DFT finished it. No distortion of lower symmetry was looked for, except any that an order of spins or orbitals brings, so the crystal may be unstable against one.", "The values with spin–orbit coupling rest on a further run, with no atom moved. All the others leave it out.", "The hull is built from a list of measured and predicted phases of these elements, in the same method. Most of those were relaxed by a learned potential and then loosely by DFT, which in a few left the potential's cell as it was.", "In our tests the cohesive energies of 22 transition metals missed by 0.4 eV per atom on average, and a compound carries its elements' errors in proportion.", "The states at the Fermi level are averaged over about 0.1 eV.", "A label such as Rh1 counts that element's sites, in the structure's order.", "The formation energy is relative to fcc Ca, fcc Rh, fcc Pt and rhombohedral Sb.", "Our list of phases has no other structure of this formula, so none was compared."], "structure": {"cell": {"a": 4.309, "c": 10.961}, "sites": [["Ca", "2g", 0, 0.5, 0.2615], ["Rh", "1a", 0, 0, 0], ["Rh", "1b", 0.5, 0.5, 0], ["Rh", "2g", 0, 0.5, 0.6358], ["Pt", "1c", 0.5, 0.5, 0.5], ["Sb", "1d", 0, 0, 0.5], ["Sb", "2g", 0, 0.5, 0.8658]], "relaxed_in": "r²SCAN", "before_relaxation": {"source": "a calculated one from the Alexandria database", "space_group": "P-4m2", "cell": {"a": 4.324, "c": 11.105}, "sites": [["Ca", "2g", 0, 0.5, 0.2613], ["Rh", "1a", 0, 0, 0], ["Rh", "1b", 0.5, 0.5, 0], ["Rh", "2g", 0, 0.5, 0.6372], ["Pt", "1c", 0.5, 0.5, 0.5], ["Sb", "1d", 0, 0, 0.5], ["Sb", "2g", 0, 0.5, 0.8656]]}}, "values": {"formation_energy_eV_per_atom": -0.686, "energy_above_hull_meV_per_atom": 95, "cohesive_energy_eV_per_atom": 4.61, "band_gap_eV": 0.0, "states_at_fermi_level_per_eV_per_atom": 0.76, "unenhanced_sommerfeld_coefficient_mJ_per_K2_per_mol_of_atoms": 1.79, "density_g_per_cm3": 8.59, "volume_Å3_per_atom": 20.35, "magnetic_order": "none", "formation_energy_with_spin_orbit_eV_per_atom": -0.677, "band_gap_with_spin_orbit_eV": 0.0, "states_at_fermi_level_with_spin_orbit_per_eV_per_atom": 0.75, "dimensions_of_bonding": 3, "is_polar": false, "nearest_neighbours_Å": {"Rh–Sb": 2.52, "Rh–Pt": 2.62, "Ca–Rh": 3.25}, "neighbours": {"Ca": "8 Rh (4 at 3.25 and 4 at 3.59 Å), 6 Sb (4 at 3.35 and 2 at 3.39 Å) and 2 Pt at 3.39 Å", "Rh1 and Rh2": "4 Sb at 2.61 Å, 4 Rh at 3.05 Å and 4 Ca at 3.59 Å", "Rh3": "3 Sb (1 at 2.52 and 2 at 2.62 Å), 2 Pt at 2.62 Å and 4 Ca at 3.25 Å", "Pt": "4 Rh at 2.62 Å, 4 Sb at 3.05 Å and 4 Ca at 3.39 Å [distorted cuboctahedron]", "Sb1": "4 Rh at 2.62 Å, 4 Pt at 3.05 Å and 4 Ca at 3.39 Å [distorted cuboctahedron]", "Sb2": "5 Rh (1 at 2.52 and 4 at 2.61 Å) and 4 Ca at 3.35 Å"}, "lowest_mixture_of_other_formulas": [{"formula": "Ca4Rh7Sb6", "space_group": "Im-3m", "share_of_atoms": 0.458, "formation_energy_eV_per_atom": -0.829, "structure_is_from": "Alexandria"}, {"formula": "CaRh6Sb4", "space_group": "P-6m2", "share_of_atoms": 0.254, "formation_energy_eV_per_atom": -0.613, "structure_is_by_analogy": true}, {"formula": "CaPt2", "space_group": "Fd-3m", "share_of_atoms": 0.15, "formation_energy_eV_per_atom": -1.024, "structure_is_from": "the Materials Project"}, {"formula": "Ca5Rh19Sb12", "space_group": "P-62m", "share_of_atoms": 0.139, "formation_energy_eV_per_atom": -0.666, "structure_is_by_analogy": true}], "energy_above_that_mixture_meV_per_atom": 95}, "notes_on_the_results": {"notes": ["No lower state came from starting with parallel or opposed spins."]}, "run_times": {"relaxation_and_ground_state": ["The learned potential PET-MAD, first guess at the structure, which DFT may not use (10 atoms): 9 s on 4 vCPUs (Intel Xeon).", "r²SCAN single point, 8 runs (10 atoms): from 14 s (192 k-points, light settings) to 60 s (432 k-points) on 4 vCPUs (Intel Xeon), summing to 5.7 min.", "r²SCAN single point, 4 runs (20 atoms, spin-polarised, light settings): from 17 s (98 k-points) to 27 s (96 k-points) on 16 vCPUs (AMD EPYC), summing to 85 s.", "r²SCAN relaxation (10 atoms, 196 k-points, 5 steps): 7 s on 16 vCPUs (AMD EPYC).", "r²SCAN single point with band energies (10 atoms, 256 k-points, bands at 121 k-points): 12 s on 16 vCPUs (AMD EPYC).", "r²SCAN single point with density of states (10 atoms, 147 k-points, 1,176-point k-mesh for the density of states): 11 s on 16 vCPUs (AMD EPYC).", "r²SCAN+SOC single point with density of states (10 atoms, 147 k-points, 1,176-point k-mesh for the density of states): 29 s on 16 vCPUs (AMD EPYC).", "Together these used 62 vCPU-minutes."]}}